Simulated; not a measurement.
{"formula": "Au4InBi", "space_group": "Cmcm", "property": "optical response and colour of a metal", "method": {"name": "r²SCAN", "program": "dft", "known_error": "In our tests on 21 metals, its reflectance near 633 nm missed the measured one by 4 percentage points in the median, but by 19 to 28 in copper, TiN and AuAl₂, and in an earlier test by 38 in VN."}, "notes": ["The spectrum is that of independent particles, without local fields or spin–orbit coupling. The free electrons' damping isn't calculated, but taken as 0.1 eV. The transitions between bands are smeared by 0.1 eV, and their lifetimes, which would smooth peaks and dips, are left out.", "A reflectance is a flat surface's at normal incidence, and the colour is that of its mirror reflection in daylight. They and ε are means over polarisations. The film is free-standing and has that mean ε, and the sunlight is AM1.5G. The sphere is far smaller than the wavelength, and a value for a range is a mean over photon energy.", "r²SCAN puts the filled d bands of Au too high, so any transitions from them begin too low, in a true metal by some tenths of an eV.", "The lowest plasmon is taken as the first energy at which ε₁ rises through zero with an ε₂ under 2, or under 5 if that zero is sharp. The strongest peak of energy loss can lie far higher. Over 8 eV ε₁ often grazes zero, so the plasmon can be many eV wide, and another zero could have counted. Its energy hasn't been tested against measurement."], "values": {"unscreened_plasma_energy_of_free_electrons_eV": 5.02, "least_unscreened_plasma_energy_over_polarisations_eV": 3.87, "polarisation_of_plasmon_and_onset": "along c", "lowest_plasmon_eV": 10.4, "interband_onset_eV": null, "reflectance_percent": {"450 nm": 67, "550 nm": 70, "633 nm": 73, "650 nm": 73}, "permittivity_at_633_nm": {"ε1": -17, "ε2": 23}, "interband_ε2": {"0.5 eV": 143, "0.75 eV": 91, "1 eV": 62, "1.25 eV": 43, "1.5 eV": 29, "2 eV": 21, "3 eV": 10, "5 eV": 5.2}, "plasmonic_quality_−ε1/ε2_at_633_nm": 0.75, "colour_CIELAB": {"L*": 87, "a*": 2, "b*": 3, "C*": 3}, "sunlight_absorbed_by_an_opaque_piece_percent": 26, "daylight_through_a_10_nm_film_percent": 21, "width_of_hyperbolic_range_eV": 0.0, "absorption_of_a_small_sphere_in_water_um2_per_um3": {"400 to 700 nm": 14, "700 to 1350 nm": 2.8}, "mean_interband_ε2_from_800_to_2500_nm": 67}, "structure": {"cell": {"a": 3.917, "b": 18.657, "c": 6.934}, "sites": [["Au", "4a", 0, 0, 0], ["Au", "4c", 0, 0.4374, 0.25], ["Au", "8f", 0, 0.157, 0.5464], ["In", "4c", 0, 0.2596, 0.25], ["Bi", "4c", 0, 0.5957, 0.25]], "relaxed_in": "r²SCAN", "starting_structure": "a calculated one from the Alexandria database"}, "ground_state": {"method": "r²SCAN", "program": "dft", "energy_above_hull_meV_per_atom": 62, "magnetic_order": "none"}, "notes_on_the_results": {"notes": ["The free electrons' plasma energy is 5.02 eV (5.5 along a, 3.9 along b and 5.6 along c). The plasmon is given for light polarised along c, where the crystal conducts best. With the transitions between bands, the lowest plasmon lies at 10.40 eV, where that polarisation's ε₁ rises through zero and ε₂, with the free electrons' part, is 1.6.", "For light polarised along c, the ε₂ of the transitions between bands is already over 1 at 0.3 eV, the lowest energy that is looked at, so no onset is given. A clear window, in which it stays under 1 just above the plasmon, is looked for only where the plasmon lies under 5 eV.", "At 633 nm, depending on the polarisation, it reflects 74% along a, 72% along b and 72% along c, a contrast of 2 points.", "The absorption of a small sphere of it in water has no strong, clear peak between 0.5 and 5 eV, but rises to 101 μm² per μm³ by 5 eV. The sphere's plasmon needs ε₁ near −3.5 and a small ε₂."]}, "run_times": {"this_property": ["r²SCAN single point with independent-particle optics (12 atoms, 288 k-points, 179 bands, k·p interpolation between the k-points): 5.7 min on 4 vCPUs (Intel Xeon)."]}}